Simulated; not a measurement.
{"material": "amorphous Al₇₂Ti₁₉Mg₉ oxide", "nominal_atomic_percent": {"Al": 28.24, "Mg": 3.53, "O": 60.78, "Ti": 7.45}, "how_its_cells_were_made": "The learned potential PET-MAD-S 1.6 cooled 6 melts of about 99 atoms (starting temperature 2900 to 3600 K) at 65 to 78 K/ps, with its pressure corrected to DFT's, to 45% of their starting temperature, and then to 300 K in a few ps. VASP, in r²SCAN+rVV10 without spin, then relaxed each glass's atoms and volume at 0 K. Springs kept the hot anions from pairing. So fast a quench leaves more disorder than a real glass has, and the composition may really crystallise or unmix.", "cell": "Number 3 of 6. One cell's values scatter about the glass's.", "atoms_in_the_cell": {"Al": 28, "Mg": 4, "O": 60, "Ti": 7}, "structure": {"method": "A learned potential's quench, last relaxed in r²SCAN+rVV10 by our DFT code.", "cubic_cell_side_angstrom": 10.012, "positions_angstrom": {"Al": [[3.46, 1.59, 1.93], [6.42, 1.48, 5.63], [2.92, 3.46, 9.13], [0.07, 8.0, 4.08], [1.5, 8.05, 6.79], [2.51, 9.05, 4.69], [8.51, 2.8, 3.35], [1.99, 0.87, 9.85], [6.13, 6.06, 6.09], [3.45, 5.58, 7.35], [8.08, 7.59, 1.62], [5.3, 9.79, 3.06], [6.22, 6.97, 8.74], [4.95, 8.63, 6.67], [1.51, 2.71, 6.77], [9.59, 0.76, 5.29], [3.91, 6.09, 0.6], [3.79, 1.31, 7.59], [7.37, 8.87, 4.5], [2.76, 8.46, 2.1], [6.12, 3.47, 8.3], [6.7, 1.75, 1.29], [8.43, 7.9, 6.65], [9.97, 3.27, 0.64], [8.17, 5.86, 3.79], [1.01, 5.36, 8.45], [2.63, 6.15, 4.45], [3.78, 1.81, 4.71]], "Mg": [[0.89, 5.91, 1.5], [8.43, 5.68, 8.89], [5.4, 4.09, 3.62], [5.39, 6.91, 3.11]], "O": [[7.96, 9.6, 6.3], [3.2, 8.67, 6.34], [9.88, 7.91, 7.51], [2.42, 0.19, 1.49], [1.34, 9.26, 9.29], [9.02, 9.53, 3.93], [5.18, 1.26, 2.07], [6.36, 0.28, 4.31], [3.47, 7.59, 3.71], [6.0, 8.77, 8.21], [0.31, 1.66, 3.73], [8.53, 7.33, 4.97], [2.17, 4.19, 7.56], [1.31, 3.73, 5.25], [1.36, 8.89, 3.18], [2.07, 6.64, 7.72], [3.76, 5.4, 5.54], [1.95, 5.21, 3.11], [3.81, 0.16, 9.05], [4.95, 6.63, 7.36], [2.06, 1.86, 8.35], [3.72, 0.19, 3.97], [4.54, 8.8, 1.78], [0.94, 9.53, 5.66], [1.31, 7.14, 5.14], [4.94, 7.36, 9.91], [6.83, 8.33, 2.8], [5.28, 2.64, 4.92], [3.67, 5.09, 9.23], [7.15, 2.06, 7.45], [9.34, 8.91, 1.25], [2.82, 1.68, 6.1], [4.91, 5.31, 1.88], [9.86, 3.72, 2.36], [4.46, 2.88, 8.09], [8.29, 1.38, 2.09], [7.43, 6.7, 7.36], [7.46, 5.91, 2.09], [9.86, 2.07, 6.58], [2.51, 7.02, 1.15], [7.69, 7.41, 9.88], [6.4, 5.65, 4.37], [3.07, 2.65, 3.31], [8.05, 2.01, 4.96], [6.79, 4.33, 6.73], [3.07, 2.4, 0.51], [6.0, 7.93, 5.42], [6.28, 2.91, 0.04], [9.52, 4.68, 7.51], [0.13, 6.5, 9.65], [0.43, 1.55, 0.68], [1.24, 4.24, 9.92], [6.92, 3.33, 2.49], [8.7, 4.34, 4.57], [6.4, 5.17, 9.18], [8.8, 9.94, 8.78], [9.5, 6.83, 2.79], [5.18, 0.5, 6.66], [6.54, 0.34, 0.05], [8.52, 4.15, 0.2]], "Ti": [[6.82, 4.56, 0.95], [9.85, 8.42, 9.4], [5.04, 9.24, 9.97], [1.37, 3.51, 3.57], [8.55, 3.58, 6.33], [9.95, 0.42, 2.2], [7.25, 0.3, 8.19]]}}, "density": {"method": "The volume that VASP's r²SCAN+rVV10 gave after the learned potential's quench.", "known_error": "It was 4% from the measured density (root mean square) in 45 oxide glasses and dense films.", "g_per_cm3": 3.55}, "thermal_conductivity": {"method": "Calculated by the harmonic theory of Allen and Feldman, in r²SCAN+rVV10 without spin, by our plane-wave PAW DFT code. That relaxed the cell's atoms again at its volume, to 0.003 eV/Å, and found its force constants by perturbation theory, at 500 eV and Γ. They were interpolated to 4×4×4 wavevectors, with the long-ranged forces of the Born charges. A mode's diffusivity sums its couplings to the others by the heat flux, and we gave that sum's delta function a Gaussian's standard deviation of 1.5 meV, which is four spacings of the lower half of the modes. The modes have Bose–Einstein statistics, and the structure is frozen at every temperature. Anharmonicity, the long free paths of sound waves, any electrons' heat and a film's interfaces are left out.", "known_error": "It usually reads low, and it failed its check on films. For about 55 bulk oxide glasses at room temperature, it gave a median 0.8 of the measured value, and 0.65 to 1.1 for eight in ten. About a quarter of those were measured as diffusivities, which we multiplied by our own heat capacities. For 19 oxide and nitride films the median was 0.8 too, but that range was 0.5 to 1.6, and it predicted the changes between one laboratory's films no better than assuming none. In–Zn and In–Ga–Zn oxides read 0.45 to 0.75, and no oxide of Hf or Zr could be checked. Other temperatures are nearly unchecked, and the cold values can be much lower still, as Si₃N₄'s was at 100 K.", "at_300_k_w_per_m_k": 1.57, "along_x_y_and_z_at_300_k_w_per_m_k": [1.57, 1.52, 1.62], "by_temperature_w_per_m_k": {"100 K": 0.574, "150 K": 0.931, "200 K": 1.21, "250 K": 1.42, "300 K": 1.57, "400 K": 1.76, "500 K": 1.87, "600 K": 1.93}}, "dielectric_response": {"method": "Perturbation theory in r²SCAN+rVV10 by our DFT code, on a shifted 2×2×2 mesh, with the ions' part from the harmonic modes at Γ. One soft mode can dominate that part in a cell.", "known_error": "These weren't themselves checked against measurements. In 356 oxide cells both constants were a median 2% above those of a method in VASP, whose static constant erred by about 25% against measured oxides. That one was 1.6 to 1.8 times too high for five of nine films with much La or Zr, and only 0.4 to 0.6 of the four highest measured constants, those of Nb₂O₅, SrTa₂O₆, LaLuO₃ and a bismuth borate.", "electronic_dielectric_constant": 3.48, "static_dielectric_constant": 17.1, "mean_born_charges_e": {"Al": 2.96, "Mg": 2.15, "O": -2.04, "Ti": 4.38}}, "run_times": ["r²SCAN+rVV10 relaxation, perturbation theory with a field and Allen–Feldman sums in our DFT code (99 atoms): 315 s on 16 vCPUs (AMD EPYC)."]}